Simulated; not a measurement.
{"series": "Gases splitting across Si–H in hydrogenated amorphous silicon, with 10% H", "what_changes": "the gas", "about": "These values are gathered from the members' own records, and the series may have further members that aren't given here. A pair of members is compared in the methods that have both. The methods disagree on it if two put it in opposite orders, each by more than any stated margin, and it's otherwise too close to tell if one is within that margin. Signs are counted likewise. A percentage is null where the mean size is within the margin. Agreement between methods doesn't show that they're right.", "quantities": [{"quantity": "the lowest top over the free gas, in eV", "methods_and_checks": ["Plane-wave PAW DFT in VASP 6.6.1, at Γ, in periodic amorphous cells with no surface, which a learned potential quenched or annealed and DFT relaxed. The learned potential PET-MAD searched the bonds, and r²SCAN+rVV10 repeated a few. The other methods are single points at its structures. A molecule H–Y splits across a bond M–X, to give M–Y and X–H. It reacts, with no second one to help it, and energies have no zero-point term. A top is a path's highest saddle, and its barrier counts from the lowest minimum found before it, inside the film. A lowest value is among the few bonds that DFT repeated, and a typical one is a mean over about three near the potential's median. Energies over the free gas include the strain of making room in a cell of fixed volume, which a surface would spare, and which can outweigh the bonds' own energies in a dense film or for a large molecule. At a metal, Y usually ends among several cations, of which M is only one and needn't be the nearest, so a film's different bonds can give much the same products. In a silicate X may have no second Si, so that the reaction there cuts no bridge between two Si. These reactions missed our thin check against measurements: the lowest energies of reaction were about 1.1 eV (530%) too low, the measured ones lay between our lowest and typical ones, and one of three orders was wrong. In small molecules all four functionals put such tops about 0.2 eV (15%) under CCSD(T)'s, so their agreement doesn't bound the error. A typical value is also unsure by about 0.2 eV (11 to 27%), from the choice of bonds. In films with a metal, a harder search moved values by up to 0.4 eV (about half their size), and a large molecule's typical ones by far more."], "members": [{"member": "H₂", "note": "The path's stretches weren't all joined by saddles' own descents, so it may have a further hump.", "r²SCAN+rVV10": 1.89, "r²SCAN": 2.0, "rev-vdW-DF2": 1.78, "PBE0-D3(BJ)": 1.86}, {"member": "NH₃", "r²SCAN+rVV10": 0.68, "r²SCAN": 0.98, "rev-vdW-DF2": 0.45, "PBE0-D3(BJ)": 0.54}, {"member": "H₂O", "r²SCAN+rVV10": 1.11, "r²SCAN": 1.33, "rev-vdW-DF2": 1.06, "PBE0-D3(BJ)": 1.25}, {"member": "CH₃OH", "r²SCAN+rVV10": 1.17, "r²SCAN": 1.56, "rev-vdW-DF2": 1.13, "PBE0-D3(BJ)": 1.21}, {"member": "HF", "r²SCAN+rVV10": 0.91, "r²SCAN": 1.05, "rev-vdW-DF2": 0.94, "PBE0-D3(BJ)": 1.06}, {"member": "H₂S", "note": "The path's stretches weren't all joined by saddles' own descents, so it may have a further hump. At the top, the gap nearly closes, so a single determinant may be unreliable.", "r²SCAN+rVV10": 0.81, "r²SCAN": 1.22, "rev-vdW-DF2": 0.35, "PBE0-D3(BJ)": 0.66}, {"member": "HCl", "note": "The path's stretches weren't all joined by saddles' own descents, so it may have a further hump.", "r²SCAN+rVV10": 0.59, "r²SCAN": 0.89, "rev-vdW-DF2": 0.44, "PBE0-D3(BJ)": 0.57}, {"member": "HBr", "note": "Of the 6 bonds studied, the molecule splits at another bond first at 1. The path's stretches weren't all joined by saddles' own descents, so it may have a further hump.", "r²SCAN+rVV10": 0.06, "r²SCAN": 0.41, "rev-vdW-DF2": -0.07, "PBE0-D3(BJ)": -0.09}], "agreement": {"margin": 0.1, "all methods": {"on_each_member's_sign": {"agree": 7, "disagree": 0, "too_close_to_tell": 1}, "on_each_pair's_order": {"agree": 22, "disagree": 1, "too_close_to_tell": 5}}, "r²SCAN against r²SCAN+rVV10": {"on_each_member's_sign": {"agree": 7, "disagree": 0, "too_close_to_tell": 1}, "on_each_pair's_order": {"agree": 24, "disagree": 0, "too_close_to_tell": 4}, "mean_difference": 0.278, "mean_absolute_difference_as_percent_of_the_mean_size": 30.7, "mean_absolute_difference_in_changes_between_members_as_percent_of_their_mean_size": 21.9}, "rev-vdW-DF2 against r²SCAN+rVV10": {"on_each_member's_sign": {"agree": 7, "disagree": 0, "too_close_to_tell": 1}, "on_each_pair's_order": {"agree": 23, "disagree": 0, "too_close_to_tell": 5}, "mean_difference": -0.143, "mean_absolute_difference_as_percent_of_the_mean_size": 16.6, "mean_absolute_difference_in_changes_between_members_as_percent_of_their_mean_size": 27.5}, "PBE0-D3(BJ) against r²SCAN+rVV10": {"on_each_member's_sign": {"agree": 7, "disagree": 0, "too_close_to_tell": 1}, "on_each_pair's_order": {"agree": 24, "disagree": 0, "too_close_to_tell": 4}, "mean_difference": -0.02, "mean_absolute_difference_as_percent_of_the_mean_size": 11.4, "mean_absolute_difference_in_changes_between_members_as_percent_of_their_mean_size": 24.0}}}, {"quantity": "the barrier at the bond with the lowest top, in eV", "methods_and_checks": ["Plane-wave PAW DFT in VASP 6.6.1, at Γ, in periodic amorphous cells with no surface, which a learned potential quenched or annealed and DFT relaxed. The learned potential PET-MAD searched the bonds, and r²SCAN+rVV10 repeated a few. The other methods are single points at its structures. A molecule H–Y splits across a bond M–X, to give M–Y and X–H. It reacts, with no second one to help it, and energies have no zero-point term. A top is a path's highest saddle, and its barrier counts from the lowest minimum found before it, inside the film. A lowest value is among the few bonds that DFT repeated, and a typical one is a mean over about three near the potential's median. Energies over the free gas include the strain of making room in a cell of fixed volume, which a surface would spare, and which can outweigh the bonds' own energies in a dense film or for a large molecule. At a metal, Y usually ends among several cations, of which M is only one and needn't be the nearest, so a film's different bonds can give much the same products. In a silicate X may have no second Si, so that the reaction there cuts no bridge between two Si. These reactions missed our thin check against measurements: the lowest energies of reaction were about 1.1 eV (530%) too low, the measured ones lay between our lowest and typical ones, and one of three orders was wrong. In small molecules all four functionals put such tops about 0.2 eV (15%) under CCSD(T)'s, so their agreement doesn't bound the error. A typical value is also unsure by about 0.2 eV (11 to 27%), from the choice of bonds. In films with a metal, a harder search moved values by up to 0.4 eV (about half their size), and a large molecule's typical ones by far more."], "members": [{"member": "H₂", "note": "The path's stretches weren't all joined by saddles' own descents, so it may have a further hump.", "r²SCAN+rVV10": 2.02, "r²SCAN": 2.04, "rev-vdW-DF2": 1.94, "PBE0-D3(BJ)": 2.03}, {"member": "NH₃", "r²SCAN+rVV10": 0.81, "r²SCAN": 0.86, "rev-vdW-DF2": 0.55, "PBE0-D3(BJ)": 0.72}, {"member": "H₂O", "r²SCAN+rVV10": 1.61, "r²SCAN": 1.63, "rev-vdW-DF2": 1.54, "PBE0-D3(BJ)": 1.69}, {"member": "CH₃OH", "r²SCAN+rVV10": 1.61, "r²SCAN": 1.61, "rev-vdW-DF2": 1.55, "PBE0-D3(BJ)": 1.8}, {"member": "HF", "r²SCAN+rVV10": 1.32, "r²SCAN": 1.32, "rev-vdW-DF2": 1.34, "PBE0-D3(BJ)": 1.39}, {"member": "H₂S", "note": "The path's stretches weren't all joined by saddles' own descents, so it may have a further hump. At the top, the gap nearly closes, so a single determinant may be unreliable.", "r²SCAN+rVV10": 1.13, "r²SCAN": 1.19, "rev-vdW-DF2": 0.73, "PBE0-D3(BJ)": 1.22}, {"member": "HCl", "note": "The path's stretches weren't all joined by saddles' own descents, so it may have a further hump.", "r²SCAN+rVV10": 1.02, "r²SCAN": 1.03, "rev-vdW-DF2": 0.9, "PBE0-D3(BJ)": 1.03}, {"member": "HBr", "note": "Of the 6 bonds studied, the molecule splits at another bond first at 1. The path's stretches weren't all joined by saddles' own descents, so it may have a further hump.", "r²SCAN+rVV10": 0.17, "r²SCAN": 0.19, "rev-vdW-DF2": 0.09, "PBE0-D3(BJ)": 0.18}], "agreement": {"margin": 0.1, "all methods": {"on_each_member's_sign": {"agree": 7, "disagree": 0, "too_close_to_tell": 1}, "on_each_pair's_order": {"agree": 26, "disagree": 1, "too_close_to_tell": 1}}, "r²SCAN against r²SCAN+rVV10": {"on_each_member's_sign": {"agree": 8, "disagree": 0}, "on_each_pair's_order": {"agree": 27, "disagree": 0, "too_close_to_tell": 1}, "mean_difference": 0.0225, "mean_absolute_difference_as_percent_of_the_mean_size": 1.9, "mean_absolute_difference_in_changes_between_members_as_percent_of_their_mean_size": 3.7}, "rev-vdW-DF2 against r²SCAN+rVV10": {"on_each_member's_sign": {"agree": 7, "disagree": 0, "too_close_to_tell": 1}, "on_each_pair's_order": {"agree": 26, "disagree": 1, "too_close_to_tell": 1}, "mean_difference": -0.131, "mean_absolute_difference_as_percent_of_the_mean_size": 11.2, "mean_absolute_difference_in_changes_between_members_as_percent_of_their_mean_size": 21.6}, "PBE0-D3(BJ) against r²SCAN+rVV10": {"on_each_member's_sign": {"agree": 8, "disagree": 0}, "on_each_pair's_order": {"agree": 27, "disagree": 0, "too_close_to_tell": 1}, "mean_difference": 0.0462, "mean_absolute_difference_as_percent_of_the_mean_size": 5.7, "mean_absolute_difference_in_changes_between_members_as_percent_of_their_mean_size": 13.9}}}, {"quantity": "the lowest energy of reaction, in eV"}, {"quantity": "a typical top over the free gas, in eV", "methods_and_checks": ["Plane-wave PAW DFT in VASP 6.6.1, at Γ, in periodic amorphous cells with no surface, which a learned potential quenched or annealed and DFT relaxed. The learned potential PET-MAD searched the bonds, and r²SCAN+rVV10 repeated a few. The other methods are single points at its structures. A molecule H–Y splits across a bond M–X, to give M–Y and X–H. It reacts, with no second one to help it, and energies have no zero-point term. A top is a path's highest saddle, and its barrier counts from the lowest minimum found before it, inside the film. A lowest value is among the few bonds that DFT repeated, and a typical one is a mean over about three near the potential's median. Energies over the free gas include the strain of making room in a cell of fixed volume, which a surface would spare, and which can outweigh the bonds' own energies in a dense film or for a large molecule. At a metal, Y usually ends among several cations, of which M is only one and needn't be the nearest, so a film's different bonds can give much the same products. In a silicate X may have no second Si, so that the reaction there cuts no bridge between two Si. These reactions missed our thin check against measurements: the lowest energies of reaction were about 1.1 eV (530%) too low, the measured ones lay between our lowest and typical ones, and one of three orders was wrong. In small molecules all four functionals put such tops about 0.2 eV (15%) under CCSD(T)'s, so their agreement doesn't bound the error. A typical value is also unsure by about 0.2 eV (11 to 27%), from the choice of bonds. In films with a metal, a harder search moved values by up to 0.4 eV (about half their size), and a large molecule's typical ones by far more."], "members": [{"member": "H₂", "note": "It's over 3 bonds.", "r²SCAN+rVV10": 2.45, "r²SCAN": 2.56, "rev-vdW-DF2": 2.39, "PBE0-D3(BJ)": 2.41}, {"member": "NH₃", "note": "It's over 3 bonds.", "r²SCAN+rVV10": 1.25, "r²SCAN": 1.5, "rev-vdW-DF2": 1.19, "PBE0-D3(BJ)": 1.14}, {"member": "H₂O", "note": "It's over 3 bonds.", "r²SCAN+rVV10": 1.47, "r²SCAN": 1.67, "rev-vdW-DF2": 1.48, "PBE0-D3(BJ)": 1.54}, {"member": "CH₃OH", "note": "It's over 3 bonds.", "r²SCAN+rVV10": 2.05, "r²SCAN": 2.44, "rev-vdW-DF2": 1.95, "PBE0-D3(BJ)": 1.98}, {"member": "HF", "note": "It's over 3 bonds.", "r²SCAN": 1.41, "rev-vdW-DF2": 1.21, "PBE0-D3(BJ)": 1.43}, {"member": "H₂S", "note": "It's over 3 bonds.", "r²SCAN+rVV10": 1.85, "r²SCAN": 2.19, "rev-vdW-DF2": 1.66, "PBE0-D3(BJ)": 1.63}, {"member": "HCl", "note": "It's over 3 bonds.", "r²SCAN+rVV10": 1.29, "r²SCAN": 1.59, "rev-vdW-DF2": 1.1, "PBE0-D3(BJ)": 1.15}, {"member": "HBr", "note": "It's over 2 bonds. Of the 3 typical bonds studied, the molecule splits at another bond first at 1.", "r²SCAN+rVV10": 1.25, "r²SCAN": 1.59, "rev-vdW-DF2": 1.03, "PBE0-D3(BJ)": 0.97}]}, {"quantity": "a typical barrier, in eV"}, {"quantity": "a typical energy of reaction, in eV", "methods_and_checks": ["Plane-wave PAW DFT in VASP 6.6.1, at Γ, in periodic amorphous cells with no surface, which a learned potential quenched or annealed and DFT relaxed. The learned potential PET-MAD searched the bonds, and r²SCAN+rVV10 repeated a few. The other methods are single points at its structures. A molecule H–Y splits across a bond M–X, to give M–Y and X–H. It reacts, with no second one to help it, and energies have no zero-point term. A top is a path's highest saddle, and its barrier counts from the lowest minimum found before it, inside the film. A lowest value is among the few bonds that DFT repeated, and a typical one is a mean over about three near the potential's median. Energies over the free gas include the strain of making room in a cell of fixed volume, which a surface would spare, and which can outweigh the bonds' own energies in a dense film or for a large molecule. At a metal, Y usually ends among several cations, of which M is only one and needn't be the nearest, so a film's different bonds can give much the same products. In a silicate X may have no second Si, so that the reaction there cuts no bridge between two Si. These reactions missed our thin check against measurements: the lowest energies of reaction were about 1.1 eV (530%) too low, the measured ones lay between our lowest and typical ones, and one of three orders was wrong. In small molecules all four functionals put such tops about 0.2 eV (15%) under CCSD(T)'s, so their agreement doesn't bound the error. A typical value is also unsure by about 0.2 eV (11 to 27%), from the choice of bonds. In films with a metal, a harder search moved values by up to 0.4 eV (about half their size), and a large molecule's typical ones by far more."], "members": [{"member": "H₂", "note": "It's over 3 bonds. This is an exchange, so its energy is only that of the film's ending in another form.", "r²SCAN+rVV10": 0.0, "r²SCAN": 0.0, "rev-vdW-DF2": 0.0, "PBE0-D3(BJ)": 0.0}, {"member": "NH₃", "note": "It's over 3 bonds.", "r²SCAN+rVV10": -0.12, "r²SCAN": 0.03, "rev-vdW-DF2": -0.12, "PBE0-D3(BJ)": -0.09}, {"member": "H₂O", "note": "It's over 3 bonds.", "r²SCAN+rVV10": -0.6, "r²SCAN": -0.5, "rev-vdW-DF2": -0.54, "PBE0-D3(BJ)": -0.44}, {"member": "CH₃OH", "note": "It's over 3 bonds.", "r²SCAN+rVV10": -0.02, "r²SCAN": 0.27, "rev-vdW-DF2": -0.02, "PBE0-D3(BJ)": 0.01}, {"member": "HF", "note": "It's over 3 bonds.", "r²SCAN+rVV10": -1.0, "r²SCAN": -0.96, "rev-vdW-DF2": -0.92, "PBE0-D3(BJ)": -0.78}, {"member": "H₂S", "note": "It's over 3 bonds.", "r²SCAN+rVV10": -0.12, "r²SCAN": 0.12, "rev-vdW-DF2": -0.2, "PBE0-D3(BJ)": -0.28}, {"member": "HCl", "note": "It's over 3 bonds.", "r²SCAN+rVV10": -0.3, "r²SCAN": -0.11, "rev-vdW-DF2": -0.37, "PBE0-D3(BJ)": -0.35}, {"member": "HBr", "note": "It's over 3 bonds.", "r²SCAN+rVV10": -0.21, "r²SCAN": 0.02, "rev-vdW-DF2": -0.3, "PBE0-D3(BJ)": -0.38}], "agreement": {"margin": 0.1, "all methods": {"on_each_member's_sign": {"agree": 3, "disagree": 1, "too_close_to_tell": 4}, "on_each_pair's_order": {"agree": 15, "disagree": 1, "too_close_to_tell": 12}}, "r²SCAN against r²SCAN+rVV10": {"on_each_member's_sign": {"agree": 3, "disagree": 1, "too_close_to_tell": 4}, "on_each_pair's_order": {"agree": 18, "disagree": 1, "too_close_to_tell": 9}, "mean_difference": 0.155, "mean_absolute_difference_as_percent_of_the_mean_size": 52.3, "mean_absolute_difference_in_changes_between_members_as_percent_of_their_mean_size": 32.9}, "rev-vdW-DF2 against r²SCAN+rVV10": {"on_each_member's_sign": {"agree": 6, "disagree": 0, "too_close_to_tell": 2}, "on_each_pair's_order": {"agree": 21, "disagree": 0, "too_close_to_tell": 7}, "mean_difference": -0.0125, "mean_absolute_difference_as_percent_of_the_mean_size": 16.0, "mean_absolute_difference_in_changes_between_members_as_percent_of_their_mean_size": 19.9}, "PBE0-D3(BJ) against r²SCAN+rVV10": {"on_each_member's_sign": {"agree": 5, "disagree": 0, "too_close_to_tell": 3}, "on_each_pair's_order": {"agree": 17, "disagree": 0, "too_close_to_tell": 11}, "mean_difference": 0.0075, "mean_absolute_difference_as_percent_of_the_mean_size": 34.6, "mean_absolute_difference_in_changes_between_members_as_percent_of_their_mean_size": 43.7}}}]}